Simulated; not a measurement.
{"formula": "Ta2C", "space_group": "Pbcn", "property": "shifts of the vibrations at Γ with pressure", "method": {"name": "harmonic modes at Γ, from force constants by perturbation theory in r²SCAN, in cells with 2% less and more volume, with the shape and atoms relaxed", "program": "The DFT code, with our own scripts for the modes and their slopes", "known_error": "In our only test on a metal, Sb, the slope was nearly twice the measured one, while in 14 insulators without moments, half of 62 measured slopes, all under 10 cm⁻¹ per GPa, were met within 0.4."}, "notes": ["A Grüneisen parameter is −d ln ν/d ln V, and a slope is that times the frequency over the bulk modulus, both at zero pressure and 0 K.", "In our tests, two codes' Grüneisen parameters differed by up to 0.15 for lines above 170 cm⁻¹, and mostly by up to 0.4 for those from 90 to 150, and none under 90 was compared. For a line near 90 cm⁻¹ that pressure softens fast, they were −5.9 and −4.4.", "In our tests on 20 non-magnetic metals in r²SCAN, 1.5 times the k-points along each axis changed the highest line's Grüneisen parameter by 3% or less in 18, and by 10 and 14% in the other two.", "The k-points can move a metal's low modes far: in our tests a denser mesh raised one by half in one metal, and made a large imaginary one real in another.", "The values leave out spin–orbit coupling."], "caution": "Some of these results are doubtful; see the notes after them.", "values": {"highest_mode_slope_cm-1_per_GPa": 3.6, "highest_mode_gruneisen_parameter": 1.4, "least_gruneisen_parameter_of_modes_from_50_cm-1": 0.6, "modes": [{"frequency_cm-1": 113, "symmetry": "B1u", "allowed_in": "infrared", "gruneisen_parameter": 0.6, "slope_cm-1_per_GPa": 0.3, "kinetic_energy_and_motion": "Ta 100%"}, {"frequency_cm-1": 118, "symmetry": "B3g", "allowed_in": "Raman", "gruneisen_parameter": 1.2, "slope_cm-1_per_GPa": 0.5, "kinetic_energy_and_motion": "Ta 100%"}, {"frequency_cm-1": 127, "symmetry": "B3u", "allowed_in": "infrared", "gruneisen_parameter": 1.9, "slope_cm-1_per_GPa": 0.8, "kinetic_energy_and_motion": "Ta 99%"}, {"frequency_cm-1": 130, "symmetry": "Ag", "allowed_in": "Raman", "gruneisen_parameter": 1.3, "slope_cm-1_per_GPa": 0.6, "kinetic_energy_and_motion": "Ta 99%"}, {"frequency_cm-1": 135, "symmetry": "Au", "allowed_in": "neither Raman nor infrared", "gruneisen_parameter": 1.1, "slope_cm-1_per_GPa": 0.5, "kinetic_energy_and_motion": "Ta 100%"}, {"frequency_cm-1": 139, "symmetry": "B2g", "allowed_in": "Raman", "gruneisen_parameter": 2.0, "slope_cm-1_per_GPa": 1.0, "kinetic_energy_and_motion": "Ta 99%"}, {"frequency_cm-1": 143, "symmetry": "B1g", "allowed_in": "Raman", "gruneisen_parameter": 1.3, "slope_cm-1_per_GPa": 0.7, "kinetic_energy_and_motion": "Ta 98%"}, {"frequency_cm-1": 144, "symmetry": "Ag", "allowed_in": "Raman", "gruneisen_parameter": 2.0, "slope_cm-1_per_GPa": 1.1, "kinetic_energy_and_motion": "Ta 100%"}, {"frequency_cm-1": 145, "symmetry": "B1u", "allowed_in": "infrared", "gruneisen_parameter": 2.6, "slope_cm-1_per_GPa": 1.3, "kinetic_energy_and_motion": "Ta 100%"}, {"frequency_cm-1": 155, "symmetry": "B2u", "allowed_in": "infrared", "gruneisen_parameter": 1.4, "slope_cm-1_per_GPa": 0.8, "kinetic_energy_and_motion": "Ta 98%"}, {"frequency_cm-1": 156, "symmetry": "B3g", "allowed_in": "Raman", "gruneisen_parameter": 2.2, "slope_cm-1_per_GPa": 1.2, "kinetic_energy_and_motion": "Ta 100%"}, {"frequency_cm-1": 156, "symmetry": "Au", "allowed_in": "neither Raman nor infrared", "gruneisen_parameter": 2.1, "slope_cm-1_per_GPa": 1.2, "kinetic_energy_and_motion": "Ta 99%"}, {"frequency_cm-1": 163, "symmetry": "B1g", "allowed_in": "Raman", "gruneisen_parameter": 1.7, "slope_cm-1_per_GPa": 1.0, "kinetic_energy_and_motion": "Ta 100%"}, {"frequency_cm-1": 174, "symmetry": "Ag", "allowed_in": "Raman", "gruneisen_parameter": 1.34, "slope_cm-1_per_GPa": 0.8, "kinetic_energy_and_motion": "Ta 98%"}, {"frequency_cm-1": 176, "symmetry": "B2g", "allowed_in": "Raman", "gruneisen_parameter": 2.06, "slope_cm-1_per_GPa": 1.3, "kinetic_energy_and_motion": "Ta 100%"}, {"frequency_cm-1": 180, "symmetry": "B3g", "allowed_in": "Raman", "gruneisen_parameter": 1.33, "slope_cm-1_per_GPa": 0.8, "kinetic_energy_and_motion": "Ta 98%"}, {"frequency_cm-1": 183, "symmetry": "B3u", "allowed_in": "infrared", "gruneisen_parameter": 1.22, "slope_cm-1_per_GPa": 0.8, "kinetic_energy_and_motion": "Ta 99%"}, {"frequency_cm-1": 189, "symmetry": "B1g", "allowed_in": "Raman", "gruneisen_parameter": 1.14, "slope_cm-1_per_GPa": 0.8, "kinetic_energy_and_motion": "Ta 98%"}, {"frequency_cm-1": 193, "symmetry": "Au", "allowed_in": "neither Raman nor infrared", "gruneisen_parameter": 1.82, "slope_cm-1_per_GPa": 1.2, "kinetic_energy_and_motion": "Ta 100%"}, {"frequency_cm-1": 214, "symmetry": "B2u", "allowed_in": "infrared", "gruneisen_parameter": 1.72, "slope_cm-1_per_GPa": 1.3, "kinetic_energy_and_motion": "Ta 100%"}, {"frequency_cm-1": 234, "symmetry": "B2g", "allowed_in": "Raman", "gruneisen_parameter": 1.64, "slope_cm-1_per_GPa": 1.4, "kinetic_energy_and_motion": "Ta 100%"}, {"frequency_cm-1": 586, "symmetry": "B3u", "allowed_in": "infrared", "gruneisen_parameter": 1.65, "slope_cm-1_per_GPa": 3.4, "kinetic_energy_and_motion": "C 96%; stretches Ta–C"}, {"frequency_cm-1": 622, "symmetry": "Ag", "allowed_in": "Raman", "gruneisen_parameter": 1.69, "slope_cm-1_per_GPa": 3.7, "kinetic_energy_and_motion": "C 97%; stretches Ta–C"}, {"frequency_cm-1": 623, "symmetry": "B2u", "allowed_in": "infrared", "gruneisen_parameter": 1.71, "slope_cm-1_per_GPa": 3.8, "kinetic_energy_and_motion": "C 95%; stretches Ta–C"}, {"frequency_cm-1": 626, "symmetry": "B1g", "allowed_in": "Raman", "gruneisen_parameter": 1.59, "slope_cm-1_per_GPa": 3.5, "kinetic_energy_and_motion": "C 98%; stretches Ta–C"}, {"frequency_cm-1": 632, "symmetry": "B1u", "allowed_in": "infrared", "gruneisen_parameter": 1.52, "slope_cm-1_per_GPa": 3.4, "kinetic_energy_and_motion": "C 99%; stretches Ta–C"}, {"frequency_cm-1": 641, "symmetry": "B3g", "allowed_in": "Raman", "gruneisen_parameter": 1.48, "slope_cm-1_per_GPa": 3.4, "kinetic_energy_and_motion": "C 98%; stretches Ta–C"}, {"frequency_cm-1": 651, "symmetry": "Au", "allowed_in": "neither Raman nor infrared", "gruneisen_parameter": 1.55, "slope_cm-1_per_GPa": 3.6, "kinetic_energy_and_motion": "C 99%; stretches Ta–C"}, {"frequency_cm-1": 674, "symmetry": "B2g", "allowed_in": "Raman", "gruneisen_parameter": 1.53, "slope_cm-1_per_GPa": 3.7, "kinetic_energy_and_motion": "C 99%; stretches Ta–C"}, {"frequency_cm-1": 676, "symmetry": "B3u", "allowed_in": "infrared", "gruneisen_parameter": 1.45, "slope_cm-1_per_GPa": 3.5, "kinetic_energy_and_motion": "C 98%; stretches Ta–C"}, {"frequency_cm-1": 679, "symmetry": "B1u", "allowed_in": "infrared", "gruneisen_parameter": 1.52, "slope_cm-1_per_GPa": 3.7, "kinetic_energy_and_motion": "C 97%; stretches Ta–C"}, {"frequency_cm-1": 679, "symmetry": "B1g", "allowed_in": "Raman", "gruneisen_parameter": 1.47, "slope_cm-1_per_GPa": 3.5, "kinetic_energy_and_motion": "C 98%; stretches Ta–C"}, {"frequency_cm-1": 720, "symmetry": "B3g", "allowed_in": "Raman", "gruneisen_parameter": 1.4, "slope_cm-1_per_GPa": 3.6, "kinetic_energy_and_motion": "C 100%; stretches Ta–C"}], "bulk_modulus_GPa": 281, "percent_change_of_axes_for_1_percent_of_volume": {"a": 0.31, "b": 0.35, "c": 0.34}}, "structure": {"cell": {"a": 4.911, "b": 6.25, "c": 5.387}, "sites": [["Ta", "8d", 0.2432, 0.121, 0.0776], ["C", "4c", 0, 0.3803, 0.25]], "relaxed_in": "r²SCAN", "starting_structure": "a calculated one from the Alexandria database"}, "ground_state": {"method": "r²SCAN", "program": "dft", "energy_above_hull_meV_per_atom": 51, "magnetic_order": "none"}, "notes_on_the_results": {"notes": ["If it's really a metal, free electrons largely hide the infrared lines.", "A separate calculation of its harmonic spectrum, by frozen waves, found no imaginary mode at its own wavevectors.", "The remaining notes are on the crystal's structure and ground state.", "The crystal lies 51 meV per atom above another structure of this formula, a measured one (COD 8101059) in space group P-3m1."]}, "run_times": {"this_property": ["r²SCAN relaxation in a fixed cell, 6 runs (12 atoms, 500 k-points): from 9 s (1 step) to 35 s (4 steps) on 16 vCPUs, summing to 2.6 min.", "r²SCAN DFPT Γ-point phonons with their ground state, 3 runs (12 atoms, 500 k-points): 9.2 to 11 min each on 16 vCPUs, summing to 32 min.", "Together these used 9.2 vCPU-hours."]}}